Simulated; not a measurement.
{"formula": "CsPbVO4", "space_group": "P2_1/m", "property": "lattice thermal conductivity", "of": {"temperature_K": 300}, "method": {"name": "the phonons' Boltzmann equation by relaxation times, with three-phonon and isotope scattering, and wave-like tunnelling between branches, on forces from r²SCAN", "program": "The DFT code and phono3py 4.13, with our own scripts for the force constants", "known_error": "In our tests near 300 K, some in PBEsol, crystals that were too anharmonic for this method or had imaginary modes came out at 0.3 to 4 times the measured value."}, "notes": ["The crystal is taken as perfectly ordered, and any mixing of its elements on one kind of site, as in a solid solution, would usually lower the conductivity, and greatly if their masses differ widely.", "Wavevectors q are in the reciprocal axes of the conventional cell.", "The vibrations are calculated without spin–orbit coupling, which can shift them with such heavy atoms.", "The remaining notes are on the crystal's structure and ground state.", "In a chromate or an alkali metal's vanadate, the gap in r²SCAN can be too wide, as four were by 15 to 23% in our tests.", "With spin–orbit coupling a gap in r²SCAN is usually too narrow, so it needn't be nearer the real one than the gap without."], "caution": "Some of these results are doubtful; see the notes after them.", "values": {"conductivity_W_per_m_K": null}, "structure": {"cell": {"a": 6.522, "b": 6.028, "c": 7.81, "beta": 107.38}, "sites": [["Cs", "2e", 0.2212, 0.25, 0.4503], ["Pb", "2e", 0.2778, 0.25, 0.961], ["V", "2e", 0.7576, 0.25, 0.8384], ["O", "2e", 0.878, 0.25, 0.676], ["O", "2e", 0.9533, 0.25, 0.0411], ["O", "4f", 0.4047, 0.5172, 0.1783]], "relaxed_in": "r²SCAN", "starting_structure": "a calculated one from the Alexandria database"}, "ground_state": {"method": "r²SCAN", "program": "dft", "energy_above_hull_meV_per_atom": 10, "magnetic_order": "none"}, "notes_on_the_results": {"notes": ["The conductivity isn't settled, since the fitted force constants give imaginary phonons, among them one of 2i cm⁻¹ at q = (1/3, 0, 1/4) (in the Brillouin zone of P2_1/m), moving the atoms mostly along b, with 60% of its kinetic energy on Pb, 17% on Cs and 13% on O, which may be the fit's error or a real instability.", "With the imaginary modes simply left out, phono3py gives 0.70 W/(m K) at 300 K, as a mean over directions, with principal values from 0.40 to 1.0. That is by relaxation times and tunnelling, and without four-phonon scattering. It may be far off, and counts as no value. In our test in DFT, five real crystals with modes of up to 110i cm⁻¹ came out at 0.3 to 1.9 times their measured conductivities.", "Its harmonic spectrum, by frozen waves, leaves it unsettled whether any mode is imaginary. The lowest came out at 5i cm⁻¹ at q = (1/2, 0, 1/2).", "The remaining notes are on the crystal's structure and ground state.", "The crystal lies 10 meV per atom above another structure of this formula, one built by analogy with a form of CsPbPO₄, in space group Pnma."]}, "run_times": {"this_property": ["Drawing of randomly displaced supercells: 2 s on 4 vCPUs (Intel Xeon).", "r²SCAN single point, 24 runs: from 23 s (42 atoms, 4 k-points) to 53 s (70 atoms, 2 k-points) on 4 vCPUs (Intel Xeon), summing to 15 min.", "r²SCAN single point, 80 runs: from 5 s (56 atoms, 4 k-points) to 35 s (70 atoms, 2×2×2 k-mesh) on 16 vCPUs, summing to 17 min.", "r²SCAN DFPT permittivity and Born charges with their ground state (14 atoms, 36 k-points, further k-points of its own for the field's response): 8 s on 16 vCPUs (AMD EPYC).", "phono3py, harmonic phonons, after a fit of force constants to given forces (14 atoms, 567 q-points): 80 s on 16 vCPUs (AMD EPYC).", "phono3py, phonon Boltzmann transport by relaxation times with three-phonon scattering, after a fit of force constants to given forces (14 atoms, 567 q-points): 3.4 min on 16 vCPUs (AMD EPYC).", "Together these used 6.7 vCPU-hours."]}}